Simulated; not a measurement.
{"formula": "BaZnInBi2", "space_group": "C2/m", "property": "orbital make-up of the electronic states", "method": {"name": "r²SCAN+rVV10, with Löwdin's projections of the states", "program": "our DFT code", "known_error": "In our tests on 61 crystals, our DFT code and VASP agreed within 0.05 eV on a centre and 1 point on a share nine times in ten, but another choice of orbitals often changes a share by 10 to 60% of itself, and typically moves a centre by 0.1 eV, or by 0.3 for an early metal's d and 0.7 for a metal's p."}, "notes": ["Our DFT code projects the states on free atoms' orbitals, made orthogonal by Löwdin's method, and our own script averages over energy, so counts and shares are approximate.", "A shell's centre is the mean energy of the middle 80% of its filled states, over all its element's atoms, and its marks are the means around their 10% and 90% points. Its count includes its share of the bonds, so a formally empty shell has one too.", "In our tests against measurement (in arXiv:1505.05245 and arXiv:2007.11150), r²SCAN put the d states of Zn and Cd 1.6 to 3.2 eV too high.", "Energies are from the Fermi level, and states are counted down to −17 eV. A shell may have gaps between its marks, so its centre is a mean and needn't be a level. Weight in a distant band can pull a mark far out, and the centre too.", "Densities of states are of both spins, and are converged to about 5%, except beside narrow peaks and in dips. Those at the Fermi level are averaged over about 0.1 eV, so beside a steep edge they take in its tail.", "The rest of the states lies in shells that aren't named, such as most elements' outer s, or in no orbital, as between the atoms. Most metals' empty p shells aren't projected on, so their neighbours' counts and shares take in part of that weight.", "The empty d shell of Ba is projected on for the shares, and not for the counts.", "The d shell of Ba is wide enough to take in part of the neighbours' states, so its weight at the Fermi level can be too high.", "These states are calculated without spin–orbit coupling, which would split Ba 5p, Bi 6p and In 5p."], "values": {"filled_shells": {"Ba 5p": {"electrons_per_atom": 6.0, "centre_eV": -14.51, "lower_mark_eV": -14.6, "upper_mark_eV": -14.2}, "Zn 3d": {"electrons_per_atom": 10.0, "centre_eV": -7.56, "lower_mark_eV": -7.8, "upper_mark_eV": -7.4}, "In 5s": {"electrons_per_atom": 1.4, "centre_eV": -5.47, "lower_mark_eV": -9.2, "upper_mark_eV": -1.8}, "In 5p": {"electrons_per_atom": 2.0, "centre_eV": null, "lower_mark_eV": null, "upper_mark_eV": -1.1}, "Bi 6s": {"electrons_per_atom": 1.8, "centre_eV": -10.99, "lower_mark_eV": -12.0, "upper_mark_eV": -6.8}, "Bi 6p": {"electrons_per_atom": 4.0, "centre_eV": -2.56, "lower_mark_eV": -5.8, "upper_mark_eV": -0.9}}, "states_at_the_fermi_level_per_eV_per_atom": 0.26, "mean_states_per_eV_per_atom_in_ranges_from_the_fermi_level": {"−1.5 to 0 eV": 0.39, "−0.3 to 0 eV": 0.2, "0 to 0.3 eV": 0.33, "0 to 1.5 eV": 0.48}, "shares_at_the_fermi_level_percent": {"Bi 6p": 34, "In 5p": 17, "Ba 5d": 14, "In 5s": 11, "Bi 6s": 4, "the rest": 20}, "states_at_the_fermi_level_per_eV_per_atom_of_its_element": {"Ba 5d": 0.18, "Zn 3d": 0.005, "In 5s": 0.14, "In 5p": 0.21, "Bi 6s": 0.028, "Bi 6p": 0.22}}, "structure": {"cell": {"a": 13.009, "b": 5.252, "c": 9.91, "beta": 102.6}, "sites": [["Ba", "4i", 0.1411, 0, 0.2099], ["Zn", "4i", 0.0977, 0, 0.5589], ["In", "4i", 0.4338, 0, 0.2728], ["Bi", "4i", 0.1543, 0, 0.8541], ["Bi", "4i", 0.3477, 0, 0.5425]], "relaxed_in": "r²SCAN+rVV10", "starting_structure": "a calculated one from the Alexandria database"}, "ground_state": {"method": "r²SCAN+rVV10", "program": "our DFT code", "energy_above_hull_meV_per_atom": 120, "magnetic_order": "none"}, "notes_on_the_results": {"notes": ["Part of In 5p lies far down, among the s bands, which pull its lower mark down to −11.3 eV, and can pull its centre too, which comes out at −3.95 eV, so neither is given as a value.", "Within 1.5 eV of the Fermi level the density of states, per eV and atom and averaged over about 0.1 eV, is highest (0.69) at −1.00 eV. Within 1.5 eV of the Fermi level it is lowest (0.17) at −0.25 eV."]}, "run_times": {"this_property": ["Our DFT code, r²SCAN+rVV10 single point with density of states, 2 runs (10 atoms, 256 k-points, 1,372-point k-mesh for the density of states): 49 s to 1.8 min each on 16 vCPUs.", "Of these, the runs added for the analysis of the shells (methods run: r²SCAN+rVV10) used 28 vCPU-minutes.", "Of these, the runs added for the analysis of the Fermi level (methods run: r²SCAN+rVV10) used 13 vCPU-minutes.", "A calculation may also rest on runs that weren't added for it."]}}